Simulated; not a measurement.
{"reaction": "Ti(NiPr2)4 → Ti(NiPr2)3 + NiPr2", "what": "Loss of NiPr2 from tetrakis(diisopropylamido)titanium as a radical, in the gas", "ligands": {"NiPr2": "diisopropylamido"}, "about": "Each species is calculated as one uncharged molecule in vacuum, in its lowest form found, whatever its form in a real solid, liquid or vapour. Molecules are chosen to fill series, and some have never been made.", "series": ["Loss of NiPr2 from M(NiPr2)4 as a radical, in the gas", "Loss of X from TiX4 as a radical, in the gas", "Loss of NiPr2 from Ti(NiPr2)Z3 as a radical, in the gas"], "method": {"program": "The DFT code, in Gaussian basis sets, with all electrons and scalar relativity (X2C).", "structures": "Shapes, conformers and spins were searched with the learned potential OrbMol-v2. The lowest few of each spin were then relaxed in PBE0-D3(BJ), which also gave the harmonic vibrations. That used x2c-TZVPPall on C and H, and the energies' basis on other atoms.", "energies": "Single points on those structures, each with a search for lower electronic states, in x2c-TZVPPall (quadruple zeta from K on) with added diffuse functions, and with no counterpoise correction. Open shells are unrestricted, and so is a singlet where that lowers it. Each species has the spin that is lowest in ωB97M-V, which is the main method. ωB97M(2) is a double hybrid. Its second-order term can fail badly for a partly filled d shell, above all in the first row.", "thermal_terms": "An ideal gas at 1 bar, of rigid rotors with PBE0-D3(BJ)'s unscaled harmonic vibrations. The entropy of modes under about 100 cm⁻¹ is damped by Grimme's formula. Only one conformer counts, so entropies and free energies of floppy molecules are rough. All the methods share these terms, and the spin–orbit shift.", "charges_and_bond_orders": "Intrinsic charges and spin populations come from the DFT code's own form of intrinsic atomic orbitals, and bond orders are Wiberg–Mayer indices in similar orbitals.", "spin_orbit_coupling": "Only degenerate radicals' first-order lowering is counted, from their PBE0 orbitals, or for a free atom from the DFT code's built-in PBE atom."}, "check_against_measurements": "This reaction counts as unchecked, as the check had too few cases like it. On 30 measured transition metals' bond enthalpies (nearly all to F, Cl or methyl, and none of them to Zr or Hf), ωB97M-V is off by a mean of 18 kJ/mol (4.8%), and passes the marks that were set beforehand.", "check_of_the_search": "Of 139 random reactions that were searched again, with 2.5 times the effort and other random starts, 0 of 263 species and 2 of 32 saddles came out over 4 kJ/mol lower. The largest fall in a barrier was 41 kJ/mol (13%). The reaction enthalpies moved by a mean of 0.1 kJ/mol (0.04%). That leaves out 1 whose repeat hadn't ended.", "products_less_reactants": {"enthalpy_at_298_K_kJ_per_mol": {"ωB97M-V": 231.8, "PBE0-D3(BJ)": 224.0, "r²SCAN-D4": 234.5, "ωB97M(2)": 257.2}, "agreement": "The 4 values agree on its sign. They span 33 kJ/mol, or 14% of ωB97M-V's.", "its_parts_kJ_per_mol": {"ωB97M-V electronic energy": 250.6, "spin–orbit shift": 0.0, "PBE0-D3(BJ) zero-point energy": -24.2, "heating to 298 K": 5.4}, "PBE0-D3(BJ)_entropy_at_298_K_J_per_mol_K": 271, "ωB97M-V_Gibbs_energy_at_1_bar_kJ_per_mol": {"298 K": 151, "500 K": 99, "700 K": 48}, "D3(BJ)_dispersion's_part_of_PBE0's_value_kJ_per_mol": 66.5}, "the_broken_bond_in_PBE0-D3(BJ)": {"ligand": "NiPr2", "distances_Å": {"Ti–N": 1.94}, "bond_order": 0.94, "relaxed_force_constant_N_per_m": 263, "ligand's_intrinsic_charge_e": -0.34, "ligand's_Bader_charge_e": -0.54, "electronic_energy_to_part_the_unrelaxed_fragments_kJ_per_mol": 367, "their_relaxation_afterwards_kJ_per_mol": {"the rest": -82, "the ligand": -42}}, "ceilings_on_the_rate": {"method": "A rough ceiling, as no path was searched: the equilibrium constant, times the rate at which the two products would rejoin if every collision of hard spheres 5 Å across did so, and at most kT/h. A barrier to rejoining, a change of spin or the need to line up makes the real rate lower, perhaps by powers of ten. It's the forward rate alone, in the high-pressure limit, so a small molecule at a reactor's pressure can be far slower, and a surface far faster. The rates aren't checked against measurements, and an error of 10 kJ/mol changes one 8-fold at 300 °C. The methods share their entropies, whose error can be tenfold too, and isn't in the spread.", "200 °C": {"log10_of_the_rate_per_s": {"ωB97M-V": -2.0, "PBE0-D3(BJ)": -1.2, "r²SCAN-D4": -2.3, "ωB97M(2)": -4.8}, "spread_across_methods_in_powers_of_ten": 3.7, "in_ωB97M-V": {"set_by": "the products' parting", "ΔH_kJ_per_mol": 231, "log10_of_the_prefactor_of_exp(−ΔH/RT)_per_s": 23.4}}, "300 °C": {"log10_of_the_rate_per_s": {"ωB97M-V": 2.3, "PBE0-D3(BJ)": 3.0, "r²SCAN-D4": 2.0, "ωB97M(2)": 0.0}, "spread_across_methods_in_powers_of_ten": 3.0, "in_ωB97M-V": {"set_by": "the products' parting", "ΔH_kJ_per_mol": 230, "log10_of_the_prefactor_of_exp(−ΔH/RT)_per_s": 23.2}}, "400 °C": {"log10_of_the_rate_per_s": {"ωB97M-V": 5.3, "PBE0-D3(BJ)": 5.9, "r²SCAN-D4": 5.1, "ωB97M(2)": 3.3}, "spread_across_methods_in_powers_of_ten": 2.6, "in_ωB97M-V": {"set_by": "the products' parting", "ΔH_kJ_per_mol": 229, "log10_of_the_prefactor_of_exp(−ΔH/RT)_per_s": 23.0}}}, "species": [{"species": "Ti(NiPr2)4", "name": "tetrakis(diisopropylamido)titanium", "formula": "C24H56N4Ti", "spin": "singlet", "starts_relaxed": {"by the learned potential": 72, "by DFT, until clearly higher": 1}, "in_PBE0-D3(BJ)": {"bonds_to_the_centre": [{"ligand": "NiPr2", "count": 2, "distances_Å": {"Ti–N": 1.939}, "bond_order": 0.95, "relaxed_force_constant_N_per_m": 264, "ligand's_intrinsic_charge_e": -0.34}, {"ligand": "NiPr2", "count": 2, "distances_Å": {"Ti–N": 1.928}, "bond_order": 0.95, "relaxed_force_constant_N_per_m": 266, "ligand's_intrinsic_charge_e": -0.33}], "angles_degrees": {"N–Ti–N": [103, 104, 107, 113, 115]}, "centre's_charge_e": {"intrinsic": 1.33, "Bader": 2.12}, "dipole_moment_D": 0.09, "highest_filled_level_eV": -5.56, "orbital_gap_eV": 4.9, "zero_point_energy_kJ_per_mol": 2057.2, "entropy_at_298_K_J_per_mol_K": 912, "strongest_harmonic_infrared_bands_[cm⁻¹,km/mol]": [[1234, 196], [3049, 223], [3057, 208], [3120, 227], [3128, 198]], "atoms_Å": "Ti 0.000 0.000 0.000; C -1.903 1.283 3.226; C -2.153 0.861 1.772; C -3.661 0.797 1.539; N -1.391 -0.301 1.318; C -1.801 -1.647 1.720; C -3.000 -2.210 0.952; C -1.996 -1.850 3.219; H -2.193 2.328 3.362; H -0.856 1.180 3.502; H -2.492 0.690 3.925; H -1.790 1.687 1.147; H -4.143 0.121 2.247; H -4.096 1.788 1.691; H -3.905 0.470 0.530; H -0.965 -2.286 1.437; H -3.947 -1.774 1.266; H -3.065 -3.289 1.116; H -2.886 -2.041 -0.120; H -2.084 -2.918 3.431; H -2.904 -1.371 3.586; H -1.149 -1.459 3.785; C -3.188 1.724 -1.816; C -2.068 0.691 -1.942; C -2.049 0.171 -3.386; N -0.770 1.094 -1.405; C -0.181 2.374 -1.799; C -0.780 3.600 -1.104; C -0.091 2.616 -3.303; H -3.065 2.532 -2.538; H -4.149 1.247 -2.025; H -3.233 2.157 -0.819; H -2.373 -0.157 -1.315; H -1.169 -0.437 -3.584; H -2.937 -0.440 -3.569; H -2.060 0.985 -4.109; H 0.848 2.327 -1.442; H -0.119 4.459 -1.244; H -0.879 3.426 -0.032; H -1.759 3.873 -1.496; H 0.338 1.756 -3.818; H 0.549 3.481 -3.493; H -1.065 2.830 -3.746; C 1.758 1.278 3.105; C 1.266 1.893 1.796; C 1.759 3.329 1.647; N 1.495 1.048 0.621; C 2.746 1.262 -0.097; C 2.793 0.475 -1.398; C 4.016 0.964 0.699; H 1.455 1.899 3.952; H 1.330 0.285 3.241; H 2.843 1.182 3.134; H 0.180 1.973 1.899; H 2.848 3.399 1.654; H 1.388 3.925 2.483; H 1.393 3.782 0.725; H 2.795 2.325 -0.376; H 1.919 0.662 -2.023; H 2.836 -0.596 -1.208; H 3.679 0.760 -1.967; H 4.041 -0.076 1.028; H 4.891 1.136 0.067; H 4.117 1.600 1.577; C 0.725 -2.191 -3.001; C -0.140 -2.309 -1.748; C -0.704 -3.719 -1.603; N 0.499 -1.783 -0.539; C 1.259 -2.736 0.261; C 2.472 -3.352 -0.436; C 1.713 -2.133 1.581; H 1.051 -1.160 -3.140; H 0.154 -2.490 -3.884; H 1.614 -2.819 -2.951; H -1.009 -1.670 -1.929; H 0.079 -4.477 -1.536; H -1.310 -3.955 -2.480; H -1.341 -3.805 -0.723; H 0.589 -3.572 0.515; H 3.187 -2.583 -0.736; H 2.981 -4.032 0.251; H 2.199 -3.924 -1.321; H 2.451 -1.349 1.422; H 0.884 -1.694 2.138; H 2.162 -2.909 2.204"}}, {"species": "Ti(NiPr2)3", "name": "tris(diisopropylamido)titanium", "formula": "C18H42N3Ti", "spin": "doublet", "⟨S²⟩_in_ωB97M-V": 0.754, "starts_relaxed": {"by the learned potential": 68, "by DFT, until clearly higher": 2}, "in_PBE0-D3(BJ)": {"bonds_to_the_centre": [{"ligand": "NiPr2", "count": 1, "distances_Å": {"Ti–N": 1.927}, "bond_order": 0.92, "relaxed_force_constant_N_per_m": 267, "ligand's_intrinsic_charge_e": -0.37}, {"ligand": "NiPr2", "count": 2, "distances_Å": {"Ti–N": 1.942}, "bond_order": 0.87, "relaxed_force_constant_N_per_m": 261, "ligand's_intrinsic_charge_e": -0.37}], "angles_degrees": {"N–Ti–N": [114, 117, 123]}, "centre's_charge_e": {"intrinsic": 1.15, "Bader": 1.79}, "centre's_intrinsic_spin_population": 1.08, "dipole_moment_D": 1.42, "highest_filled_level_eV": -4.54, "orbital_gap_eV": 4.2, "zero_point_energy_kJ_per_mol": 1530.4, "entropy_at_298_K_J_per_mol_K": 794, "strongest_harmonic_infrared_bands_[cm⁻¹,km/mol]": [[1214, 204], [1231, 184], [3045, 152], [3118, 306], [3124, 159]], "atoms_Å": "Ti 0.000 0.000 0.000; C -3.868 -0.459 0.190; C -2.702 0.485 -0.092; C -3.203 1.906 -0.342; N -1.645 0.423 0.910; C -2.017 0.800 2.263; C -1.154 1.946 2.775; C -1.944 -0.389 3.213; H -4.580 -0.457 -0.638; H -4.405 -0.151 1.090; H -3.519 -1.481 0.342; H -2.246 0.153 -1.043; H -3.674 2.320 0.552; H -3.944 1.923 -1.144; H -2.376 2.560 -0.623; H -3.056 1.151 2.260; H -1.419 2.215 3.800; H -0.101 1.654 2.759; H -1.274 2.832 2.148; H -2.555 -1.215 2.848; H -2.287 -0.117 4.214; H -0.913 -0.740 3.291; C 1.711 -1.960 1.984; C 2.399 -0.611 1.879; C 2.603 -0.020 3.271; N 1.643 0.261 1.001; C 2.185 1.589 0.792; C 3.602 1.606 0.232; C 1.241 2.326 -0.151; H 1.561 -2.397 0.997; H 2.309 -2.651 2.583; H 0.733 -1.858 2.461; H 3.398 -0.792 1.450; H 3.159 -0.715 3.903; H 1.636 0.173 3.744; H 3.160 0.918 3.245; H 2.192 2.156 1.737; H 4.309 1.135 0.915; H 3.642 1.067 -0.718; H 3.938 2.632 0.062; H 0.213 2.350 0.245; H 1.530 3.366 -0.293; H 1.237 1.870 -1.151; C -0.645 -3.710 -1.157; C -1.013 -2.257 -1.448; C -1.812 -2.148 -2.745; N 0.127 -1.351 -1.395; C 1.192 -1.634 -2.349; C 1.533 -0.401 -3.176; C 2.448 -2.179 -1.677; H -1.539 -4.336 -1.129; H -0.137 -3.791 -0.195; H 0.016 -4.115 -1.927; H -1.685 -1.951 -0.634; H -2.117 -1.116 -2.925; H -2.708 -2.772 -2.706; H -1.221 -2.476 -3.603; H 0.840 -2.398 -3.052; H 0.640 0.004 -3.652; H 1.964 0.377 -2.539; H 2.270 -0.633 -3.949; H 2.826 -1.454 -0.952; H 3.233 -2.376 -2.412; H 2.237 -3.107 -1.145"}}, {"species": "NiPr2", "name": "diisopropylaminyl radical", "formula": "C6H14N", "smiles": "CC(C)[N]C(C)C", "spin": "doublet", "⟨S²⟩_in_ωB97M-V": 0.754}], "run_times": ["search over shapes, conformers and spins, with the learned potential OrbMol-v2, 3 runs (21 to 85 atoms): 61 to 1,727 s each on 4 vCPUs (AMD EPYC, Intel Xeon).", "PBE0-D3(BJ) relaxations and vibrations, in the DFT code (85 atoms): 99 s on one H200.", "single points in four functionals, with PBE0's charges and bond orders, in the DFT code (85 atoms): 88 s on one H200.", "PBE0-D3(BJ) relaxations and vibrations, in the DFT code (64 atoms): 2,197 s on 32 vCPUs (Intel Xeon).", "single points in four functionals, with PBE0's charges and bond orders, in the DFT code (64 atoms): 1,108 s on 32 vCPUs (AMD EPYC).", "PBE0-D3(BJ) relaxations and vibrations, in the DFT code (21 atoms): 71 s on 8 vCPUs (AMD EPYC).", "single points in four functionals, with PBE0's charges and bond orders, in the DFT code (21 atoms): 65 s on 8 vCPUs (AMD EPYC).", "PBE0-D3(BJ) single points of the two unrelaxed fragments, in the DFT code (64 atoms): 65 s on 32 vCPUs (AMD EPYC)."]}